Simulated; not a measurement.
{"formula": "MnPd8Zn2", "space_group": "C2/m", "property": "Bader charges", "method": {"name": "r²SCAN, with Bader's analysis of the density", "program": "our DFT code", "known_error": "In our tests on over 100 crystals, our DFT code's and VASP's mean charges of an element differed by 0.01 e in the median, and by about 0.3 e at most, in perchlorates, where our DFT code's match a calculation with all the electrons."}, "notes": ["Sites are numbered by element in the order of the structure's list, and are given only where an element's atoms differ by 0.05 e or more.", "A Bader charge is not an oxidation state: in a salt it's usually smaller, and in an alloy it also counts how the atoms share the space.", "Our own script averages the atoms' charges, and gives any maximum of the density on a bond between two like atoms of a non-metal or metalloid to those atoms.", "Electrons between the atoms, as in an electride, count as an atom's unless the density has a maximum there.", "The remaining notes are on the crystal's structure and ground state.", "A non-collinear magnetic order, of which none was calculated, may be lower.", "r²SCAN can give a metal moments that are too large, or that the real one lacks, and can choose the wrong order."], "values": {"mean_charges_e": {"Mn": 0.97, "Pd": -0.26, "Zn": 0.54}, "charges_of_unlike_sites_e": {"Pd1": -0.25, "Pd2": -0.24, "Pd3": -0.3, "Pd4": -0.23}, "mean_basin_volumes_Å3": {"Mn": 10.9, "Pd": 16.0, "Zn": 11.1}}, "structure": {"cell": {"a": 13.697, "b": 3.988, "c": 6.178, "beta": 107.5}, "sites": [["Mn", "2a", 0, 0, 0], ["Pd", "4i", 0.0993, 0, 0.4619], ["Pd", "4i", 0.1798, 0, 0.9203], ["Pd", "4i", 0.3559, 0, 0.8003], ["Pd", "4i", 0.4561, 0, 0.2702], ["Zn", "4i", 0.2762, 0, 0.3522]], "relaxed_in": "r²SCAN", "starting_structure": "a calculated one from the Alexandria database"}, "ground_state": {"method": "r²SCAN", "program": "our DFT code", "energy_above_hull_meV_per_atom": 22, "magnetic_order": "antiferromagnetic"}, "run_times": {"this_property": ["Our DFT code, r²SCAN single point with Bader charges (22 atoms, 320 k-points, spin-polarised): 2.2 min on 16 vCPUs (Intel Xeon)."]}}